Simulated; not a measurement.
{"formula": "Hf3Zr7Ga3Sb3", "space_group": "P-62m", "property": "orbital make-up of the electronic states", "method": {"name": "r²SCAN, with Löwdin's projections of the states", "program": "our DFT code", "known_error": "In our tests on 61 crystals, our DFT code and VASP agreed within 0.05 eV on a centre and 1 point on a share nine times in ten, but another choice of orbitals often changes a share by 10 to 60% of itself, and typically moves a centre by 0.1 eV, or by 0.3 for an early metal's d and 0.7 for a metal's p."}, "notes": ["Our DFT code projects the states on free atoms' orbitals, made orthogonal by Löwdin's method, and our own script averages over energy, so counts and shares are approximate.", "A shell's centre is the mean energy of the middle 80% of its filled states, over all its element's atoms, and its marks are the means around their 10% and 90% points. Its count includes its share of the bonds, so a formally empty shell has one too.", "Energies are from the Fermi level, and states are counted down to −17 eV. A shell may have gaps between its marks, so its centre is a mean and needn't be a level. Weight in a distant band can pull a mark far out, and the centre too.", "Densities of states are of both spins, and are converged to about 5%, except beside narrow peaks and in dips. Those at the Fermi level are averaged over about 0.1 eV, so beside a steep edge they take in its tail.", "The rest of the states lies in shells that aren't named, such as most elements' outer s, or in no orbital, as between the atoms. Most metals' empty p shells aren't projected on, so their neighbours' counts and shares take in part of that weight.", "These states are calculated without spin–orbit coupling, which would split Hf 5d and Sb 5p."], "structure": {"cell": {"a": 8.285, "c": 5.676}, "sites": [["Hf", "3f", 0.2444, 0, 0], ["Zr", "3g", 0.7488, 0, 0.5], ["Zr", "4h", "1/3", "2/3", 0.2572], ["Ga", "3g", 0.3868, 0, 0.5], ["Sb", "3f", 0.6053, 0, 0]], "relaxed_in": "r²SCAN", "starting_structure": "a calculated one, made by putting other elements into a structure from the Materials Project or the Crystallography Open Database and relaxing it with the learned potential PET-OMat"}, "values": {"filled_shells": {"Hf 5d": {"electrons_per_atom": 3.1, "centre_eV": -1.97, "lower_mark_eV": -5.7, "upper_mark_eV": -0.5}, "Zr 4d": {"electrons_per_atom": 3.1, "centre_eV": -1.82, "lower_mark_eV": -5.2, "upper_mark_eV": -0.4}, "Ga 4s": {"electrons_per_atom": 1.2, "centre_eV": -6.58, "lower_mark_eV": -7.4, "upper_mark_eV": -3.7}, "Ga 4p": {"electrons_per_atom": 2.5, "centre_eV": -2.14, "lower_mark_eV": -5.1, "upper_mark_eV": -0.9}, "Sb 5s": {"electrons_per_atom": 1.4, "centre_eV": -10.65, "lower_mark_eV": -11.1, "upper_mark_eV": -7.9}, "Sb 5p": {"electrons_per_atom": 3.5, "centre_eV": -3.94, "lower_mark_eV": -5.8, "upper_mark_eV": -1.9}}, "states_at_the_fermi_level_per_eV_per_atom": 0.47, "mean_states_per_eV_per_atom_in_ranges_from_the_fermi_level": {"−1.5 to 0 eV": 0.82, "−0.3 to 0 eV": 0.47, "0 to 0.3 eV": 0.53, "0 to 1.5 eV": 0.65}, "shares_at_the_fermi_level_percent": {"Zr 4d": 62, "Hf 5d": 25, "Ga 4p": 4, "Sb 5p": 3, "the rest": 5}, "states_at_the_fermi_level_per_eV_per_atom_of_its_element": {"Hf 5d": 0.63, "Zr 4d": 0.67, "Ga 4s": 0.006, "Ga 4p": 0.1, "Sb 5s": 0.005, "Sb 5p": 0.064}}, "ground_state": {"method": "r²SCAN", "program": "our DFT code", "energy_above_hull_meV_per_atom": 64, "magnetic_order": "none"}, "notes_on_the_results": {"notes": ["Within 1.5 eV of the Fermi level the density of states, per eV and atom and averaged over about 0.1 eV, is highest (1.22) at −1.15 eV. It stays above half of that from −2.38 to −0.58 eV, which reaches beyond those 1.5 eV. Within 1.5 eV of the Fermi level it is lowest (0.39) at +1.10 eV."]}, "run_times": {"this_property": ["Our DFT code, r²SCAN single point with density of states (16 atoms, 150 k-points, 972-point k-mesh for the density of states): 1.7 min on 16 vCPUs (Intel Xeon)."]}}